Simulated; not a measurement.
{"material": "amorphous Ta₇₁Si₂₄Al₅ oxide", "nominal_atomic_percent": {"Al": 1.5, "O": 69.97, "Si": 7.21, "Ta": 21.32}, "how_its_cells_were_made": "The learned potential PET-MAD-S 1.6 cooled 6 melts of about 101 atoms (starting temperature 4100 to 4500 K) at 91 to 99 K/ps, with its pressure corrected to DFT's, to 45% of their starting temperature, and then to 300 K in a few ps. VASP, in r²SCAN+rVV10 without spin, then relaxed each glass's atoms and volume at 0 K. Springs kept the hot anions from pairing. So fast a quench leaves more disorder than a real glass has, and the composition may really crystallise or unmix.", "cell": "Number 4 of 6. One cell's values scatter about the glass's.", "atoms_in_the_cell": {"Al": 2, "O": 72, "Si": 7, "Ta": 22}, "structure": {"method": "A learned potential's quench, last relaxed in r²SCAN+rVV10 by our DFT code.", "cubic_cell_side_angstrom": 11.561, "positions_angstrom": {"Al": [[6.63, 4.67, 5.25], [4.98, 4.76, 9.96]], "O": [[7.69, 3.26, 4.94], [4.26, 8.64, 4.55], [6.06, 3.14, 9.64], [6.45, 1.29, 0.08], [6.2, 5.84, 9.27], [10.4, 5.47, 7.07], [1.74, 1.1, 2.17], [3.79, 5.1, 2.77], [1.13, 3.37, 10.28], [4.56, 8.4, 9.82], [7.31, 5.44, 6.69], [10.83, 8.48, 2.76], [2.49, 3.53, 0.97], [6.37, 10.36, 10.37], [7.98, 3.5, 11.34], [3.48, 5.79, 10.22], [8.56, 10.24, 3.78], [5.99, 1.19, 4.54], [10.17, 0.49, 8.29], [2.59, 1.32, 11.19], [2.74, 10.33, 9.19], [8.9, 9.77, 8.96], [4.94, 4.19, 5.32], [3.09, 7.95, 0.83], [1.93, 4.37, 4.79], [3.39, 6.41, 6.2], [7.63, 7.8, 10.86], [2.85, 10.15, 2.31], [1.53, 4.68, 7.27], [5.29, 4.91, 0.2], [10.26, 8.34, 7.07], [10.56, 4.57, 11.3], [5.36, 9.72, 1.96], [7.7, 10.42, 0.95], [10.31, 2.93, 9.23], [9.79, 9.3, 0.25], [4.66, 0.69, 1.84], [10.28, 11.33, 2.23], [3.24, 2.53, 7.02], [7.77, 11.34, 6.14], [10.91, 2.01, 0.12], [11.17, 2.36, 3.02], [1.63, 8.0, 9.57], [3.71, 3.27, 10.05], [5.95, 2.1, 7.14], [10.24, 10.69, 5.84], [4.64, 0.66, 9.03], [4.13, 10.7, 11.37], [9.54, 4.93, 4.31], [7.56, 5.64, 1.5], [5.62, 7.35, 7.07], [2.09, 7.71, 3.22], [8.71, 7.36, 4.96], [2.39, 8.73, 7.1], [8.64, 2.29, 7.24], [4.46, 4.48, 8.0], [0.78, 11.07, 0.5], [6.78, 5.68, 3.82], [8.16, 8.08, 2.41], [5.16, 7.13, 2.15], [0.18, 6.5, 4.93], [9.0, 3.32, 2.27], [3.3, 2.51, 3.64], [11.02, 3.16, 5.53], [5.86, 3.41, 2.51], [8.03, 7.31, 8.09], [9.95, 5.99, 2.07], [8.15, 1.46, 9.69], [0.92, 5.3, 2.43], [0.37, 9.98, 8.35], [4.82, 9.76, 7.47], [9.02, 1.21, 4.58]], "Si": [[8.95, 11.17, 4.99], [6.66, 6.41, 7.9], [7.11, 2.33, 10.59], [2.49, 2.9, 11.03], [9.32, 1.81, 8.61], [1.77, 9.23, 8.51], [11.13, 3.22, 10.58]], "Ta": [[8.18, 9.42, 10.73], [7.31, 1.64, 5.99], [9.69, 3.05, 4.12], [4.65, 10.31, 9.24], [11.48, 1.02, 1.64], [3.41, 4.48, 6.41], [2.53, 11.42, 0.9], [4.99, 1.95, 3.19], [3.92, 8.59, 2.58], [10.23, 10.23, 7.71], [0.44, 6.99, 3.15], [0.28, 4.8, 5.96], [5.63, 5.34, 1.91], [9.05, 4.55, 0.92], [3.16, 7.51, 10.6], [4.51, 2.41, 8.37], [8.47, 6.47, 3.27], [2.35, 4.05, 2.82], [9.37, 9.56, 2.09], [4.09, 8.18, 6.36], [9.22, 6.88, 6.71], [5.86, 11.06, 0.67]]}}, "density": {"method": "The volume that VASP's r²SCAN+rVV10 gave after the learned potential's quench.", "known_error": "It was 4% from the measured density (root mean square) in 45 oxide glasses and dense films.", "g_per_cm3": 5.79}, "thermal_conductivity": {"method": "Calculated by the harmonic theory of Allen and Feldman, in r²SCAN+rVV10 without spin, by our plane-wave PAW DFT code. That relaxed the cell's atoms again at its volume, to 0.003 eV/Å, and found its force constants by perturbation theory, at 500 eV and Γ. They were interpolated to 4×4×4 wavevectors, with the long-ranged forces of the Born charges. A mode's diffusivity sums its couplings to the others by the heat flux, and we gave that sum's delta function a Gaussian's standard deviation of 1.2 meV, which is four spacings of the lower half of the modes. The modes have Bose–Einstein statistics, and the structure is frozen at every temperature. Anharmonicity, the long free paths of sound waves, any electrons' heat and a film's interfaces are left out.", "known_error": "It usually reads low, and it failed its check on films. For about 55 bulk oxide glasses at room temperature, it gave a median 0.8 of the measured value, and 0.65 to 1.1 for eight in ten. About a quarter of those were measured as diffusivities, which we multiplied by our own heat capacities. For 19 oxide and nitride films the median was 0.8 too, but that range was 0.5 to 1.6, and it predicted the changes between one laboratory's films no better than assuming none. In–Zn and In–Ga–Zn oxides read 0.45 to 0.75, and no oxide of Hf or Zr could be checked. Other temperatures are nearly unchecked, and the cold values can be much lower still, as Si₃N₄'s was at 100 K.", "at_300_k_w_per_m_k": 0.543, "along_x_y_and_z_at_300_k_w_per_m_k": [0.556, 0.532, 0.542], "by_temperature_w_per_m_k": {"100 K": 0.291, "150 K": 0.385, "200 K": 0.453, "250 K": 0.504, "300 K": 0.543, "400 K": 0.597, "500 K": 0.63, "600 K": 0.651}}, "dielectric_response": {"method": "Perturbation theory in r²SCAN+rVV10 by our DFT code, on a shifted 2×2×2 mesh, with the ions' part from the harmonic modes at Γ. One soft mode can dominate that part in a cell.", "known_error": "These weren't themselves checked against measurements. In 356 oxide cells both constants were a median 2% above those of a method in VASP, whose static constant erred by about 25% against measured oxides. That one was 1.6 to 1.8 times too high for five of nine films with much La or Zr, and only 0.4 to 0.6 of the four highest measured constants, those of Nb₂O₅, SrTa₂O₆, LaLuO₃ and a bismuth borate.", "electronic_dielectric_constant": 3.43, "static_dielectric_constant": 12.1, "mean_born_charges_e": {"Al": 3.26, "O": -2.2, "Si": 3.81, "Ta": 5.69}}, "run_times": ["r²SCAN+rVV10 relaxation, perturbation theory with a field and Allen–Feldman sums in our DFT code (103 atoms): 723 s on 16 vCPUs (AMD EPYC)."]}